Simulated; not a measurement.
{"material": "amorphous Ge₁₄Se₅₀Te₃₆", "nominal_atomic_percent": {"Ge": 14.0, "Se": 50.0, "Te": 36.0}, "how_its_cells_were_made": "A learned potential (a NEP) cooled 6 melts of about 100 atoms (starting temperature 1200 K) at 0.7 K/ps, under 0.3 GPa, and another, PET-MAD, annealed them. VASP, in r²SCAN+rVV10 without spin, then relaxed each glass's atoms and volume at 0 K. The melts were cooled under a load, which was chosen to bring six trial glasses near their measured densities. So fast a quench leaves more disorder than a real glass has, and the composition may really crystallise or unmix.", "cell": "Number 3 of 6. One cell's values scatter about the glass's.", "atoms_in_the_cell": {"Ge": 14, "Se": 50, "Te": 36}, "structure": {"method": "A learned potential's quench, last relaxed in r²SCAN+rVV10 by our DFT code.", "cubic_cell_side_angstrom": 14.911, "positions_angstrom": {"Ge": [[12.91, 11.4, 8.36], [6.87, 8.39, 10.24], [14.77, 8.28, 8.05], [0.27, 6.98, 14.14], [9.06, 14.49, 1.58], [13.53, 1.52, 6.11], [7.28, 9.79, 12.94], [10.67, 0.77, 4.47], [11.3, 4.24, 4.69], [11.3, 6.96, 3.27], [7.44, 11.47, 0.63], [9.84, 10.03, 2.99], [12.21, 9.37, 5.65], [3.15, 7.37, 1.37]], "Se": [[6.95, 0.29, 9.25], [5.59, 10.41, 14.5], [9.16, 10.67, 14.11], [12.37, 1.3, 2.86], [4.69, 7.45, 9.98], [4.16, 5.35, 2.16], [3.52, 1.08, 14.5], [6.69, 10.69, 10.83], [11.64, 0.11, 6.53], [10.24, 6.28, 5.28], [3.64, 2.55, 5.81], [8.98, 14.11, 3.92], [0.1, 9.03, 13.02], [1.07, 8.18, 5.97], [14.38, 0.7, 4.05], [9.82, 7.98, 1.72], [1.93, 11.95, 4.9], [13.14, 13.54, 9.38], [6.78, 1.8, 13.37], [12.1, 4.86, 2.53], [4.16, 13.76, 11.69], [12.52, 7.79, 7.41], [8.31, 3.51, 1.52], [7.75, 7.56, 12.3], [3.78, 7.68, 13.99], [9.1, 12.89, 11.32], [5.56, 2.06, 0.45], [2.48, 12.28, 12.27], [9.45, 2.79, 4.74], [10.82, 2.67, 9.7], [11.62, 7.03, 10.57], [9.56, 1.9, 11.57], [10.84, 13.23, 0.58], [13.32, 11.42, 5.99], [9.86, 1.72, 0.95], [0.31, 1.37, 7.79], [12.99, 3.84, 6.31], [7.63, 10.88, 2.92], [10.77, 10.49, 8.85], [9.86, 9.73, 5.37], [14.84, 10.34, 9.28], [13.09, 5.76, 14.09], [1.16, 13.46, 13.92], [7.01, 13.81, 0.54], [8.37, 7.9, 8.47], [5.82, 5.06, 5.74], [13.07, 8.55, 3.6], [0.49, 6.95, 9.92], [6.48, 10.38, 7.06], [0.78, 7.13, 1.56]], "Te": [[8.88, 4.88, 14.39], [11.76, 11.79, 2.45], [9.59, 5.85, 9.43], [12.78, 3.74, 10.93], [2.67, 11.21, 1.18], [8.21, 1.72, 7.57], [7.04, 4.21, 7.91], [2.49, 14.41, 5.19], [3.89, 9.38, 2.84], [3.41, 4.2, 8.94], [0.13, 3.25, 0.67], [3.08, 0.64, 10.19], [2.0, 1.44, 1.61], [6.54, 6.26, 2.11], [11.38, 7.34, 13.08], [13.81, 12.51, 13.24], [0.66, 4.53, 9.23], [0.51, 11.66, 2.8], [0.47, 13.77, 8.14], [5.05, 14.26, 7.71], [1.77, 4.09, 5.0], [2.97, 6.46, 6.09], [13.6, 10.31, 14.81], [6.45, 12.7, 5.97], [10.74, 14.64, 12.11], [3.4, 9.55, 9.44], [5.43, 2.04, 4.04], [6.66, 7.26, 4.67], [4.42, 14.47, 3.18], [13.36, 1.48, 14.35], [2.36, 5.74, 13.16], [6.74, 4.21, 12.6], [9.39, 12.64, 8.81], [3.76, 3.05, 11.43], [4.02, 9.66, 6.79], [14.29, 1.57, 11.77]]}}, "density": {"method": "The volume that VASP's r²SCAN+rVV10 gave after the learned potential's quench.", "known_error": "It was about 4% under the measured density in 32 chalcogenide glasses and films.", "g_per_cm3": 4.79}, "thermal_conductivity": {"method": "Calculated by the harmonic theory of Allen and Feldman, in r²SCAN+rVV10 without spin, by our plane-wave PAW DFT code. That relaxed the cell's atoms again at its volume, to 0.003 eV/Å, and found its force constants by perturbation theory, at 300 eV and Γ. They were interpolated to 4×4×4 wavevectors, with the long-ranged forces of the Born charges. A mode's diffusivity sums its couplings to the others by the heat flux, and we gave that sum's delta function a Gaussian's standard deviation of 0.31 meV, which is four spacings of the lower half of the modes. The modes have Bose–Einstein statistics, and the structure is frozen at every temperature. Anharmonicity, the long free paths of sound waves, any electrons' heat and a film's interfaces are left out.", "known_error": "It usually reads low, and it failed its check on changes. For about 35 chalcogenide glasses and films at room temperature, it gave a median of about 0.75 of the measured value, and 0.6 to 1.15 for eight in ten. Most bulk selenides read about 0.7, as did Ge₂Sb₂Te₅, the best-measured film, while one laboratory's films and two Te-rich glasses mostly read high. It followed the changes among bulk Ge–Ga–Se glasses, but among like tellurides it did worse than assuming none. Other temperatures are unchecked, and many such glasses soften or crystallise below 600 K.", "at_300_k_w_per_m_k": 0.123, "along_x_y_and_z_at_300_k_w_per_m_k": [0.122, 0.144, 0.103], "by_temperature_w_per_m_k": {"100 K": 0.115, "150 K": 0.12, "200 K": 0.122, "250 K": 0.123, "300 K": 0.123, "400 K": 0.124, "500 K": 0.124, "600 K": 0.124}}, "dielectric_response": {"method": "Perturbation theory in r²SCAN+rVV10 by our DFT code, on one shifted k-point, with the ions' part from the harmonic modes at Γ. One soft mode can dominate that part in a cell.", "known_error": "These weren't checked against measurements, and defect levels in a quenched cell's gap can inflate them. In 99 chalcogenide cells the electronic constant was a median 6% above that of a method in VASP, and the static one 9%.", "electronic_dielectric_constant": 9.08, "static_dielectric_constant": 12.1, "mean_born_charges_e": {"Ge": 2.47, "Se": -0.9, "Te": 0.29}}, "run_times": ["r²SCAN+rVV10 relaxation, perturbation theory with a field and Allen–Feldman sums in our DFT code (100 atoms): 2,350 s on 16 vCPUs (AMD EPYC)."]}